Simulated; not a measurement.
{"fragment": "AlH(EtCp)", "formula": "AlC7H10", "abbreviations": {"EtCp": "ethylcyclopentadienyl, C7H9"}, "face": "NiAl(100)", "about": "Part of a network of reactions for the thermal atomic layer deposition of NiAl on itself. The slab was cut from the crystal at rev-vdW-DF2's lattice (a = 2.881 Å), and is 8.6 Å thick, with its lowest 57% of atoms held and Al outermost. In rev-vdW-DF2 its surface energy is 26% above that of the lowest face that was tried, (110), at chemical potentials midway between those of the film's equilibria with its two neighbouring solids. In rev-vdW-DF2's tests of this slab with Cl, CO and an adatom, a finer k-mesh than the energies' moved an energy of adsorption by up to 0.02 eV (1.4%), a wider cell (where the site was the same) by 0.007 eV (0.4%), and more held layers by 0.03 eV (1.9%), where the percentages are of those energies' mean size.", "method": "Plane-wave PAW DFT. rev-vdW-DF2 made the structures and vibrations, from starts that learned potentials proposed, and r²SCAN+rVV10, optB88-vdW and RPBE are single points on those structures. optB88-vdW is close kin to rev-vdW-DF2, so their agreement shows little, and RPBE has no dispersion, so it binds large fragments too weakly. A star marks what is adsorbed. Each fragment is alone in its cell on a clean face, where a film that grows is crowded and rough. Energies are electronic, with no zero-point energy unless they say so. The slab is Al48Ni36, with its lowest 48 atoms held, in a cell of 1.00 nm² by 27.5 Å, with a dipole correction. Its k-mesh is 2×2 shifted for structures and 3×3 shifted for energies, which are extrapolated from a Gaussian smearing of 0.2 eV. Each energy had a search for lower electronic states. rev-vdW-DF2's also tested for a magnet, and the other methods have spin only where it found one. Free molecules and solids were relaxed in rev-vdW-DF2 too, in cells and meshes of their own, and each method has one cutoff for them and the slab. Atoms count as bonded within 1.22 times the sum of their covalent radii plus 0.1 Å, and hollows of different stacking aren't told apart. Wavenumbers are with the slab held still, so by the reduced mass the stretch of a bond to one of its atoms is too low, by up to about half where that atom is much the lighter.", "search": "The learned potential PET-MAD relaxed 112 starts, which were made by docking it at random sites. It then tried 96 changes to the lowest. Another learned potential relaxed 144 more starts. DFT relaxed 6 of the proposed structures. Its state came from none of those searches' starts, but from a second search or a saddle's descent.", "known_errors": ["Against 9 binding energies of H, O and small molecules on Ru, Rh and Ir, derived from measurements, the mean absolute error was 0.33 eV (29% of the mean size) in rev-vdW-DF2, 0.49 (43%) in r²SCAN+rVV10, 0.33 (29%) in optB88-vdW and 0.29 (25%) in RPBE. In rev-vdW-DF2, all of them were too strong. RPBE's error is mostly that of NH₃ and two alkanes, which it binds too weakly or not at all. In rev-vdW-DF2, 7 differences between them of over 0.2 eV (0.61 on average) were 25% off, and 100% had the right sign. So rev-vdW-DF2 missed our pass mark (0.2 eV and 25%, with differences under 50% off and 85% right in sign). Trends between faces are barely tested. No measured case had a halogen, a precursor or a large ligand, or was on Mo or a compound.", "In all 26 whole reactions that were checked against tabulated enthalpies (of metal halides, carbonyls and RuO₄), all four methods put the way from the gaseous precursor to the film too far uphill, by a mean 1.6 to 1.9 eV a molecule (47% to 57% of the mean size). Their spread doesn't show this error, and how it's shared among the steps is unknown.", "A random 75 early fragments were searched again, about three times as hard and from another seed. In rev-vdW-DF2 that found a state over 0.1 eV lower (3% of a mean formation energy) in 6 of them, by at most 0.8 eV. The larger ones among them had had about 50 to 65 starts on PET-MAD, where later ones have 112."], "first_starts_that_became_something_else_on_PET-MAD": {"Al(EtCp)* + H*": 5}, "formation_energy_eV": {"reaction": "Al(solid) + 7 CH4(g) → AlH(EtCp)* + 9 H2(g)", "rev-vdW-DF2": 4.67, "r²SCAN+rVV10": 5.52, "optB88-vdW": 4.46, "RPBE": 7.17, "range": "2.71 eV, 50% of their mean size (1.06 eV without RPBE)", "signs": "agree"}, "in_rev-vdW-DF2": {"bonded": "Al to 4 Al; C to 1 Al (×4); H to 1 Al", "bonds_to_the_slab_Å": {"Al1–Al(s)": [2.51, 2.75, 2.97, 3.14], "C9–Al(s)": [2.06], "C10–Al(s)": [2.04], "C12–Al(s)": [2.06], "C16–Al(s)": [2.04], "H18–Al(s)": [1.73]}, "own_bonds_Å": {"C2–C6": 1.53, "C6–C9": 1.54, "C9–C10": 1.57, "C10–C12": 1.56, "Al1–C14": 1.99, "C12–C14": 1.54, "C9–C16": 1.57, "C14–C16": 1.54, "Al1–H18": 1.78}, "bader_charge_e": -3.09, "bader_charges_e": {"Al1": 0.94, "C2": 0.02, "C6": 0.06, "C9": -0.57, "C10": -0.62, "C12": -0.61, "C14": -0.64, "C16": -0.61}, "work_function_eV": {"clean": 4.22, "with_it": 4.09}, "largest_move_of_a_slab_atom_Å": 0.18, "poses_and_their_eV_above_it_on_the_structures_mesh": [["Al to 4 Al; C to 1 Al (×4); H to 1 Al", 0.0], ["Al to 4 Al; H to 1 Al", 0.54], ["Al to 4 Al; H to 1 Al", 0.57]], "structure_Å": "Al1 0.00 0.00 1.88; C2 5.90 -2.44 3.27; H3 5.48 -3.46 3.21; H4 6.46 -2.37 4.22; H5 6.64 -2.34 2.45; C6 4.83 -1.36 3.18; H7 5.32 -0.37 3.22; H8 4.18 -1.42 4.08; C9 3.93 -1.41 1.93; C10 3.05 -2.72 1.88; H11 3.30 -3.37 2.74; C12 1.56 -2.24 1.98; H13 0.93 -2.96 2.53; C14 1.63 -0.85 2.64; H15 1.72 -0.90 3.74; C16 2.88 -0.25 1.97; H17 3.28 0.63 2.51; H18 0.10 1.77 1.71; Al(s) -1.66 -0.55 0.07; Al(s) 0.91 -2.14 0.03; Al(s) 0.09 2.01 0.00; Al(s) 2.53 0.29 0.04; Al(s) 4.87 -1.29 0.11; Al(s) 3.31 -3.68 0.10"}, "doubts": ["Some of these results are doubtful; see the notes after them."], "notes_on_the_results": {"doubts": ["It has a ring that lies on the slab, and holds its Al by only one carbon, so it's well on the way to splitting.", "In DFT 2 of its 6 starts didn't stay whole, and the lowest of those became AlH* + (EtCp)*, so this minimum may be a high and short-lived one, whose energy is no guide to how strongly the face binds it."]}, "run_times": ["a search for a fragment's poses with the learned potential PET-MAD (102 atoms): 754 s on 16 vCPUs (AMD EPYC).", "relaxations with a learned potential, and not DFT (102 atoms): 13 s on one shared H100.", "rev-vdW-DF2 relaxation of a slab, 7 runs (84 to 102 atoms): 53 to 444 s each on 16 vCPUs (AMD EPYC, Intel Xeon).", "rev-vdW-DF2 single point on a slab, with a search for lower electronic states, 3 runs (84 to 102 atoms): 37 to 260 s each on 16 vCPUs (AMD EPYC, Intel Xeon).", "r²SCAN+rVV10 single point on a slab, with a search for lower electronic states, 2 runs (84 to 102 atoms): 130 to 206 s each on 16 vCPUs (AMD EPYC).", "optB88-vdW single point on a slab, with a search for lower electronic states, 2 runs (84 to 102 atoms): 44 to 73 s each on 16 vCPUs (AMD EPYC, Intel Xeon).", "RPBE single point on a slab, with a search for lower electronic states, 2 runs (84 to 102 atoms): 44 to 53 s each on 16 vCPUs (AMD EPYC, Intel Xeon).", "rev-vdW-DF2 force constants of an adsorbate by finite differences in the DFT code, 3 runs (102 atoms): 621 to 1,095 s each on 16 vCPUs (Intel Xeon)."]}